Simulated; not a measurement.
{"formula": "Mg2Ni3Ir", "space_group": "P6_3/mmc", "property": "relaxed structure and formation energy", "method": {"name": "r²SCAN", "program": "dft", "known_error": "On magnetic metals in our tests, it missed measured formation enthalpies by 0.08 eV per atom and volumes by 2% on average. Its competing phases and elements may have used any of our builds. Put on one zero, their energies agreed within 0.13 meV per atom in nine of ten, but about one magnetic run in fifty ended in another state."}, "notes": ["A learned potential took the relaxation's first steps, and DFT finished it. No distortion of lower symmetry was looked for, except any that an order of spins or orbitals brings, so the crystal may be unstable against one.", "The values with spin–orbit coupling rest on a further run, with no atom moved and the spins started along c. All the others leave it out.", "The hull is built from a list of measured and predicted phases of these elements, in the same method. Most of those were relaxed by a learned potential and then loosely by DFT, which in a few left the potential's cell as it was.", "In our tests the cohesive energies of 22 transition metals missed by 0.4 eV per atom on average, and a compound carries its elements' errors in proportion.", "The states at the Fermi level are averaged over about 0.1 eV.", "The formation energy is relative to hcp Mg, ferromagnetic fcc Ni and fcc Ir."], "caution": "Some of these results are doubtful; see the notes after them.", "structure": {"cell": {"a": 4.794, "c": 8.163}, "sites": [["Mg", "4f", "1/3", "2/3", 0.0634], ["Ni", "6h", 0.8292, 0.6584, 0.25], ["Ir", "2a", 0, 0, 0]], "relaxed_in": "r²SCAN", "before_relaxation": {"source": "a guess, made by putting other elements into another crystal's structure, and relaxing or resizing it with learned potentials", "space_group": "P6_3/mmc", "cell": {"a": 4.779, "c": 8.175}, "sites": [["Mg", "4f", "1/3", "2/3", 0.064], ["Ni", "6h", 0.8306, 0.6612, 0.25], ["Ir", "2a", 0, 0, 0]]}}, "values": {"formation_energy_eV_per_atom": -0.262, "energy_above_hull_meV_per_atom": 0, "cohesive_energy_eV_per_atom": 4.35, "band_gap_eV": 0.0, "states_at_fermi_level_per_eV_per_atom": 0.47, "unenhanced_sommerfeld_coefficient_mJ_per_K2_per_mol_of_atoms": 1.1, "density_g_per_cm3": 8.52, "volume_Å3_per_atom": 13.54, "magnetic_order": "ferromagnetic", "kind_of_order_is_decided_in_this_method": true, "net_moment_μB_per_formula_unit": 1.39, "formation_energy_with_spin_orbit_eV_per_atom": -0.261, "band_gap_with_spin_orbit_eV": 0.0, "states_at_fermi_level_with_spin_orbit_per_eV_per_atom": 0.5, "dimensions_of_bonding": 3, "is_polar": false, "nearest_neighbours_Å": {"Ni–Ni": 2.34, "Ni–Ir": 2.48, "Mg–Ir": 2.82}, "neighbours": {"Mg": "3 Ir at 2.82 Å, 9 Ni (6 at 2.84 and 3 at 2.89 Å) and 4 Mg (3 at 2.95 and 1 at 3.05 Å)", "Ni": "4 Ni (2 at 2.34 and 2 at 2.46 Å), 2 Ir at 2.48 Å and 6 Mg (4 at 2.84 and 2 at 2.89 Å) [icosahedron]", "Ir": "6 Ni at 2.48 Å and 6 Mg at 2.82 Å [icosahedron]"}, "lowest_mixture_of_other_formulas": [{"formula": "MgNi2", "space_group": "P6_3/mmc", "share_of_atoms": 0.5, "formation_energy_eV_per_atom": -0.167, "structure_is_from": "the Materials Project"}, {"formula": "MgNiIr", "space_group": "Imma", "share_of_atoms": 0.5, "formation_energy_eV_per_atom": -0.274, "structure_is_from": "Alexandria"}], "energy_above_that_mixture_meV_per_atom": -42}, "notes_on_the_results": {"notes": ["Learned potentials relaxed some other structures of this formula and put them higher, and DFT didn't calculate them, so one may still be lower. The nearest is in space group R-3m, and is estimated to lie about 30 meV per atom higher.", "The relaxed crystal is itself among the listed phases, one built by analogy with a form of Mg₂IrAl₃.", "DFT often gives a metal weak moments that the real one lacks, so this one's may not be real."]}, "run_times": {"relaxation_and_ground_state": ["The learned potential PET-OMat, first guess at the structure, which DFT may not use (12 atoms): 9 s on 4 vCPUs (AMD EPYC).", "r²SCAN single point, 5 runs (12 atoms): from 9 s (320 k-points, light settings) to 18 s (726 k-points) on 4 vCPUs (AMD EPYC), summing to 66 s.", "r²SCAN single point, 5 runs (spin-polarised): from 9 s (12 atoms, 320 k-points, light settings) to 47 s (24 atoms, 160 k-points, light settings) on 16 vCPUs (AMD EPYC), summing to 1.8 min.", "r²SCAN relaxation, 6 runs: from 11 s (12 atoms, 320 k-points, spin-polarised, 4 steps) to 61 s (24 atoms, 128 k-points, spin-polarised, 7 steps) on 16 vCPUs (AMD EPYC), summing to 2.9 min.", "r²SCAN single point (12 atoms, 320 k-points, spin-polarised, light settings): 2.3 min on 4 vCPUs (AMD EPYC).", "r²SCAN single point with band energies (12 atoms, 726 k-points, bands at 128 k-points, spin-polarised): 24 s on 16 vCPUs (AMD EPYC).", "r²SCAN single point with density of states (12 atoms, 144 k-points, 1,152-point k-mesh for the density of states, spin-polarised): 14 s on 16 vCPUs (AMD EPYC).", "r²SCAN+SOC single point with density of states (12 atoms, 144 k-points, 1,152-point k-mesh for the density of states): 40 s on 16 vCPUs (AMD EPYC).", "Together these used 1.8 vCPU-hours."]}}